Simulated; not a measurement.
{"material": "amorphous Ba₀.₈Be₀.₂O₁ on GaN", "family": "amorphous insulators on GaN and silicon carbide", "design": {"channel": "GaN", "host": "Ba", "guest": "Be", "share": 0.2, "nitrogen": 0}, "what": "one cell of amorphous Ba₀.₈Be₀.₂O₁", "formula": "Ba40Be10O50", "method": "Quenched from the melt with the learned potential PET-MAD, which also gave the vibrations, and relaxed with its cell in r²SCAN (our DFT code). The gap with vibrations is from one snapshot, so its difference from the gap at rest is noisy. A gap is at Γ. It passes over one filled level for every 20 anions, and up to as many empty ones that are spread over fewer than ten atoms. Our DFT code is version 0.2.0, and VASP is version 6.6.1, in our patched build r10. PET-MAD gives forces in two ways, as the gradient of its energy and by a quicker direct prediction, which needn't agree with it. This cell was quenched with the gradient, and the glasses in the method's own check against measurements with the direct forces. The optical permittivity is from r²SCAN in VASP.", "check_against_measurements": {"summary": "Barriers for holes were compared with 18 photoemission values from three groups, mostly of simple oxides on GaN. A change of insulator within one group's values was 0.63 eV off, against 1.03 eV for predicting no change, but among the metal oxides alone it was hardly better than predicting no change. Barriers for electrons failed the same check (1.6 eV off, no better than no change), and oxynitrides, the interface's own dipole and the other properties are unchecked.", "properties": {"barrier for holes": {"bar": "missed, with an error in a change of 0.63 eV, where 0.5 was allowed and predicting no change gives 1.03", "least_change_taken_as_resolved": "0.65 eV"}}, "failed": {"barrier for electrons": "an error in a change of 1.63 eV, against a bar of 0.50 and 1.60 for predicting no change"}}, "known_limit": "Against 12 measured cases on GaN and SiC, ten of this method's conduction edges were within about 0.8 eV, as often high as low. MgO's was about 3 eV too low, and that of an oxide of Al and Ti 1.5 eV too high. So a change in the barrier for electrons between insulators was no better than predicting none.", "caveats": ["By our own rule, a cell is partly crystallised if its cations' strongest Bragg peak is over half a perfect crystal's. Glassy ones have 0.15 to 0.4 of it, and some lie between.", "The hybrid's gaps of these glasses can miss those of real films by about 2 eV either way. Silica's is 9.9 eV against a measured 8.9 (Afanas'ev and Stesmans, 2000), and MgO's barriers on GaN are 2.3 eV for holes and 0.1 for electrons, against a measured 1.2 and 2.8 (Supardan and colleagues, 2019)."], "quench_ps": 13.8, "partly_crystallised": false, "density_g_cm3": 4.981, "optical_permittivity_zz": 3.475, "gap_ev": {"r2scan": 2.398, "hse06": 3.265, "dielectric_dependent_pbe0": 4.282, "dielectric_dependent_pbe0_with_vibrations": 3.922}, "cations": {"Ba": {"anions_around": 5.025, "median_bond_angstrom": 2.66}, "Be": {"anions_around": 3.0, "median_bond_angstrom": 1.561}}, "largest_force_left_ev_angstrom": 0.041, "structure_from_learned_potential": {"lattice_angstrom": [[13.013, 0.0, 0.0], [0.0, 13.013, 0.0], [0.0, 0.0, 13.013]], "sites_fractional": [["Ba", 0.132, 0.4837, 0.2359], ["Ba", 0.4388, 0.9846, 0.7983], ["Ba", 0.5166, 0.836, 0.5654], ["Ba", 0.0934, 0.5186, 0.852], ["Ba", 0.6445, 0.1896, 0.9021], ["Be", 0.9914, 0.6728, 0.714], ["O", 0.512, 0.6, 0.0115], ["Ba", 0.3129, 0.9474, 0.0602], ["O", 0.3991, 0.014, 0.5995], ["O", 0.4011, 0.3119, 0.9557], ["O", 0.585, 0.4983, 0.7803], ["O", 0.8081, 0.4674, 0.096], ["O", 0.886, 0.9215, 0.9141], ["Ba", 0.392, 0.409, 0.7701], ["Be", 0.6569, 0.4129, 0.7409], ["O", 0.4694, 0.847, 0.9696], ["O", 0.9791, 0.2602, 0.5343], ["O", 0.491, 0.5349, 0.2792], ["Ba", 0.7036, 0.2564, 0.1925], ["O", 0.9237, 0.8097, 0.1541], ["Ba", 0.9199, 0.3344, 0.9766], ["O", 0.0162, 0.8526, 0.5017], ["Ba", 0.0061, 0.0578, 0.5339], ["O", 0.9365, 0.4426, 0.2724], ["Ba", 0.0598, 0.8684, 0.8288], ["O", 0.4003, 0.7903, 0.7289], ["Ba", 0.3851, 0.4768, 0.0961], ["Ba", 0.8435, 0.7261, 0.4553], ["O", 0.2649, 0.3379, 0.2157], ["O", 0.018, 0.3413, 0.803], ["O", 0.1025, 0.4515, 0.0454], ["Be", 0.3809, 0.2043, 0.9024], ["O", 0.1803, 0.8294, 0.9722], ["Ba", 0.7841, 0.9193, 0.7563], ["O", 0.7463, 0.1692, 0.3681], ["Ba", 0.0829, 0.7194, 0.0902], ["Ba", 0.6405, 0.4592, 0.9841], ["Ba", 0.3452, 0.9388, 0.3431], ["O", 0.607, 0.0925, 0.1514], ["O", 0.6321, 0.0247, 0.8145], ["Ba", 0.2224, 0.9004, 0.5835], ["Be", 0.2762, 0.7523, 0.1989], ["O", 0.2593, 0.6382, 0.1625], ["O", 0.6795, 0.3953, 0.6241], ["Be", 0.2949, 0.4575, 0.5326], ["Ba", 0.2002, 0.2909, 0.0333], ["Ba", 0.5498, 0.7095, 0.1633], ["Ba", 0.7767, 0.6221, 0.7076], ["Be", 0.8705, 0.4665, 0.1869], ["O", 0.7934, 0.1958, 0.0229], ["Ba", 0.2875, 0.6585, 0.6577], ["O", 0.7261, 0.3541, 0.8219], ["O", 0.2887, 0.5603, 0.8273], ["Ba", 0.3836, 0.3388, 0.3739], ["O", 0.7155, 0.8243, 0.1396], ["O", 0.9919, 0.0948, 0.2667], ["O", 0.5276, 0.9961, 0.4412], ["O", 0.9697, 0.5554, 0.6715], ["Be", 0.816, 0.8257, 0.2048], ["Ba", 0.3426, 0.6308, 0.3706], ["Ba", 0.6287, 0.2358, 0.4981], ["Ba", 0.5403, 0.6939, 0.8346], ["O", 0.3058, 0.0756, 0.2041], ["O", 0.9808, 0.6811, 0.84], ["O", 0.3957, 0.5169, 0.5412], ["O", 0.8151, 0.8533, 0.3215], ["Ba", 0.1694, 0.1612, 0.2929], ["Ba", 0.9246, 0.0535, 0.0652], ["Ba", 0.5847, 0.5242, 0.5047], ["Ba", 0.444, 0.1915, 0.1315], ["O", 0.0979, 0.7397, 0.665], ["O", 0.6786, 0.6911, 0.5472], ["O", 0.4221, 0.1067, 0.9578], ["Be", 0.5524, 0.4343, 0.2626], ["O", 0.5518, 0.3808, 0.1547], ["O", 0.7154, 0.7605, 0.8314], ["O", 0.259, 0.378, 0.6111], ["O", 0.0534, 0.1754, 0.9943], ["O", 0.5832, 0.3691, 0.3591], ["Ba", 0.6748, 0.9958, 0.3121], ["Ba", 0.838, 0.744, 0.9794], ["Ba", 0.0215, 0.9031, 0.3067], ["Ba", 0.914, 0.2507, 0.3539], ["O", 0.4373, 0.1816, 0.4832], ["O", 0.9081, 0.7598, 0.6519], ["O", 0.1831, 0.0492, 0.4529], ["O", 0.2256, 0.4768, 0.4348], ["O", 0.1834, 0.8189, 0.2275], ["O", 0.3849, 0.7983, 0.2086], ["Ba", 0.2814, 0.1741, 0.6029], ["Ba", 0.6256, 0.949, 0.0128], ["O", 0.3554, 0.7819, 0.4822], ["Ba", 0.8715, 0.3509, 0.6825], ["Ba", 0.1136, 0.1746, 0.8116], ["Ba", 0.0779, 0.4286, 0.5585], ["Ba", 0.3262, 0.7042, 0.9555], ["Be", 0.4576, 0.0644, 0.5081], ["Be", 0.0108, 0.7902, 0.5992], ["O", 0.1003, 0.0232, 0.6923], ["O", 0.3174, 0.1993, 0.8022]]}, "structure_after_r2scan": {"lattice_angstrom": [[13.203, 0.232, -0.124], [0.232, 12.311, -0.3], [-0.124, -0.3, 13.105]], "sites_fractional": [["Ba", 0.1602, 0.5092, 0.2348], ["Ba", 0.416, 0.008, 0.8019], ["Ba", 0.506, 0.8426, 0.5775], ["Ba", 0.122, 0.4954, 0.8359], ["Ba", 0.6435, 0.2034, 0.8875], ["Be", 0.996, 0.6516, 0.7102], ["O", 0.5224, 0.6291, 0.0018], ["Ba", 0.195, 0.9993, 0.0795], ["O", 0.376, 0.0164, 0.5941], ["O", 0.4532, 0.2798, 0.9296], ["O", 0.5977, 0.4656, 0.7648], ["O", 0.8306, 0.5156, 0.0848], ["O", 0.861, 0.9145, 0.9132], ["Ba", 0.412, 0.3905, 0.742], ["Be", 0.689, 0.3909, 0.7346], ["O", 0.4178, 0.9499, 0.9927], ["O", 0.0131, 0.2659, 0.4956], ["O", 0.5659, 0.5763, 0.343], ["Ba", 0.671, 0.2506, 0.1928], ["O", 0.9349, 0.8071, 0.1528], ["Ba", 0.9069, 0.3421, 0.9623], ["O", 0.0133, 0.8266, 0.4974], ["Ba", 0.9899, 0.0483, 0.5309], ["O", 0.9594, 0.4467, 0.2523], ["Ba", 0.0306, 0.867, 0.8228], ["O", 0.3998, 0.8022, 0.7513], ["Ba", 0.3786, 0.4779, 0.0432], ["Ba", 0.8273, 0.7278, 0.4692], ["O", 0.2863, 0.3734, 0.1856], ["O", 0.0294, 0.318, 0.8155], ["O", 0.1076, 0.4785, 0.0334], ["Be", 0.3493, 0.2309, 0.896], ["O", 0.1664, 0.8396, 0.9569], ["Ba", 0.7535, 0.8924, 0.76], ["O", 0.7457, 0.1551, 0.3547], ["Ba", 0.0963, 0.7024, 0.0639], ["Ba", 0.6546, 0.4746, 0.9948], ["Ba", 0.3436, 0.9442, 0.3465], ["O", 0.6056, 0.0684, 0.1448], ["O", 0.609, 0.0149, 0.8263], ["Ba", 0.214, 0.8913, 0.5816], ["Be", 0.2936, 0.7553, 0.1969], ["O", 0.2729, 0.6421, 0.1447], ["O", 0.713, 0.3607, 0.621], ["Be", 0.3048, 0.4503, 0.528], ["Ba", 0.1465, 0.2855, 0.0779], ["Ba", 0.5727, 0.6865, 0.1843], ["Ba", 0.7906, 0.6018, 0.7257], ["Be", 0.8953, 0.4905, 0.1718], ["O", 0.7729, 0.2254, 0.0299], ["Ba", 0.2917, 0.648, 0.673], ["O", 0.7678, 0.3625, 0.8207], ["O", 0.3283, 0.5526, 0.8445], ["Ba", 0.3906, 0.3045, 0.3337], ["O", 0.7277, 0.8149, 0.1469], ["O", 0.0096, 0.1021, 0.2554], ["O", 0.5332, 0.016, 0.4647], ["O", 0.9692, 0.53, 0.6625], ["Be", 0.8299, 0.8187, 0.2087], ["Ba", 0.376, 0.6193, 0.3725], ["Ba", 0.623, 0.219, 0.491], ["Ba", 0.5358, 0.6585, 0.8119], ["O", 0.3031, 0.1092, 0.2391], ["O", 0.9861, 0.6604, 0.8339], ["O", 0.4057, 0.5063, 0.5531], ["O", 0.8281, 0.8495, 0.3258], ["Ba", 0.1555, 0.184, 0.3394], ["Ba", 0.8905, 0.045, 0.0686], ["Ba", 0.5959, 0.5138, 0.5277], ["Ba", 0.4252, 0.1327, 0.0938], ["O", 0.0978, 0.7077, 0.6573], ["O", 0.6764, 0.7011, 0.5899], ["O", 0.2762, 0.1844, 0.9725], ["Be", 0.5737, 0.462, 0.2872], ["O", 0.5677, 0.4467, 0.1681], ["O", 0.7039, 0.7353, 0.8568], ["O", 0.2382, 0.419, 0.6179], ["O", 0.0427, 0.1221, 0.0006], ["O", 0.5783, 0.3612, 0.3564], ["Ba", 0.6656, 0.9746, 0.3071], ["Ba", 0.843, 0.7212, 0.9909], ["Ba", 0.0317, 0.8944, 0.3077], ["Ba", 0.9022, 0.2574, 0.3341], ["O", 0.4182, 0.2004, 0.504], ["O", 0.9124, 0.7502, 0.655], ["O", 0.1624, 0.0299, 0.4495], ["O", 0.2554, 0.4479, 0.4179], ["O", 0.2027, 0.8386, 0.2117], ["O", 0.4019, 0.7777, 0.2397], ["Ba", 0.2521, 0.1933, 0.5995], ["Ba", 0.6141, 0.9136, 0.0058], ["O", 0.3513, 0.7684, 0.496], ["Ba", 0.9089, 0.3297, 0.6689], ["Ba", 0.1282, 0.1479, 0.8339], ["Ba", 0.0806, 0.4653, 0.5159], ["Ba", 0.346, 0.7627, 0.9567], ["Be", 0.4438, 0.0781, 0.5227], ["Be", 0.0117, 0.7685, 0.5962], ["O", 0.0812, 0.0184, 0.6855], ["O", 0.3189, 0.2136, 0.7812]]}, "run_times": ["r²SCAN and HSE06 on the channel's crystal in our DFT code (4 atoms): 11 s on 16 vCPUs (Intel Xeon).", "melt and quench of the insulator on the channel with PET-MAD, 10 runs (277 atoms): 682 to 1,529 s each on 16 vCPUs (AMD EPYC, Intel Xeon).", "r²SCAN relaxation of the stack in our DFT code, 10 runs (367 atoms): 481 to 1,798 s each on 16 vCPUs (AMD EPYC, Intel Xeon).", "melt, quench and vibrations of the glass with PET-MAD, on its energy's gradient, 6 runs (100 atoms): 2,608 to 2,852 s each on 4 vCPUs (AMD EPYC).", "r²SCAN relaxation of the glass in our DFT code, 6 runs (100 atoms): 169 to 615 s each on 16 vCPUs (AMD EPYC).", "levels of the glass in our DFT code, once with HSE06 and twice with dielectric-dependent PBE0, 6 runs (100 atoms): 311 to 388 s each on 16 vCPUs (AMD EPYC)."]}